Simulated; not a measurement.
{"formula": "CdTcO4I", "space_group": "C2/m", "property": "relaxed structure and formation energy", "method": {"name": "r²SCAN", "program": "dft", "known_error": "On oxides and halides in our tests, it missed measured formation enthalpies by 0.07 eV per atom and volumes by 1% on average. Its competing phases and elements may have used any of our builds. Put on one zero, their energies agreed within 0.13 meV per atom in nine of ten, but about one magnetic run in fifty ended in another state."}, "notes": ["A learned potential took the relaxation's first steps, and DFT finished it. No distortion of lower symmetry was looked for, except any that an order of spins or orbitals brings, so the crystal may be unstable against one.", "The values with spin–orbit coupling rest on a further run, with no atom moved. All the others leave it out.", "The hull is built from a list of measured and predicted phases of these elements, in the same method. Most of those were relaxed by a learned potential and then loosely by DFT, which in a few left the potential's cell as it was.", "In our tests the cohesive energies of 22 transition metals missed by 0.4 eV per atom on average, and a compound carries its elements' errors in proportion.", "The density takes Tc's mass number as 98.", "A label such as O1 counts that element's sites, in the structure's order.", "Our list of phases has no other structure of this formula, so none was compared.", "Technetium has no stable isotope, so this crystal is radioactive.", "The gap of an oxide of Zn, Cd, In or tetravalent Sn in r²SCAN is often half the real one."], "values": {"formation_energy_eV_per_atom": -1.317, "energy_above_hull_meV_per_atom": 10, "cohesive_energy_eV_per_atom": 4.17, "band_gap_eV": 1.57, "gap_is_direct": true, "least_direct_gap_eV": 1.57, "density_g_per_cm3": 4.15, "volume_Å3_per_atom": 22.91, "magnetic_order": "none", "formation_energy_with_spin_orbit_eV_per_atom": -1.313, "band_gap_with_spin_orbit_eV": 1.51, "least_direct_gap_with_spin_orbit_eV": 1.51, "dimensions_of_bonding": 3, "is_polar": false, "nearest_neighbours_Å": {"Tc–O": 1.71, "Cd–O": 2.34, "Cd–I": 2.83}, "neighbours": {"Cd": "4 O (2 at 2.34 and 2 at 2.39 Å) and 2 I at 2.83 and 2.85 Å [CdO₄I₂ octahedron, angles 75 to 106°]", "Tc": "4 O (2 at 1.71 and 2 at 1.72 Å) [TcO₄ tetrahedron]", "O1": "1 Tc at 1.72 Å and 1 Cd at 2.34 Å (Tc–O–Cd 165°)", "O2": "1 Tc at 1.72 Å and 1 Cd at 2.34 Å (Tc–O–Cd 155°)", "O3": "1 Tc at 1.71 Å and 1 Cd at 2.39 Å (Tc–O–Cd 160°)", "I": "2 Cd at 2.83 and 2.85 Å (86° apart)"}, "shortest_distances_of_other_pairs_Å": {"Cd–Cd": 3.89, "Cd–Tc": 3.96}, "lowest_mixture_of_other_formulas": [{"formula": "CdTc2O8", "space_group": "P-3m1", "share_of_atoms": 0.786, "formation_energy_eV_per_atom": -1.49, "structure_is_from": "OQMD"}, {"formula": "CdI2", "space_group": "P6_3mc", "share_of_atoms": 0.214, "formation_energy_eV_per_atom": -0.728, "structure_is_from": "the Materials Project"}], "energy_above_that_mixture_meV_per_atom": 10}, "structure": {"cell": {"a": 9.894, "b": 7.362, "c": 10.096, "beta": 119.28}, "sites": [["Cd", "4i", 0.0325, 0, 0.2062], ["Tc", "4i", 0.2856, 0, 0.6547], ["O", "4i", 0.1297, 0, 0.686], ["O", "4i", 0.2213, 0, 0.463], ["O", "8j", 0.102, 0.3121, 0.2654], ["I", "4i", 0.2375, 0, 0.0832]], "relaxed_in": "r²SCAN", "before_relaxation": {"source": "a calculated one from the Alexandria database", "space_group": "C2/m", "cell": {"a": 10.09, "b": 7.567, "c": 10.22, "beta": 119.39}, "sites": [["Cd", "4i", 0.0352, 0, 0.2059], ["Tc", "4i", 0.2869, 0, 0.6563], ["O", "4i", 0.1338, 0, 0.6907], ["O", "4i", 0.2197, 0, 0.463], ["O", "8j", 0.1005, 0.314, 0.264], ["I", "4i", 0.2334, 0, 0.0802]]}}, "notes_on_the_results": {"notes": ["Through its 4 O and 2 I, Cd shares an edge with 1 Cd, and corners with 4 Tc. Through its 4 O, Tc shares corners with 4 Cd.", "The formation energy is relative to hcp Cd, hcp Tc, O₂ molecules and solid I₂.", "No moments survive from a start with parallel spins.", "The band gap is direct, at a point near k = (0.89, 0, −0.6). The valence bands are as high at the zone-boundary point k = (1, 0, −0.5), to within 0.01 eV. Here k is in the reciprocal axes of the conventional cell."]}, "run_times": {"relaxation_and_ground_state": ["The learned potential PET-MAD, first guess at the structure, which DFT may not use (14 atoms): 11 s on 4 vCPUs (AMD EPYC).", "r²SCAN single point, 2 runs (14 atoms): 16 s (24 k-points) and 45 s (40 k-points, spin-polarised) on 4 vCPUs (Intel Xeon).", "r²SCAN single point (14 atoms, 147 k-points): 12 s on 16 vCPUs (Intel Xeon).", "r²SCAN relaxation (14 atoms, 40 k-points, 6 steps): 12 s on 16 vCPUs (Intel Xeon).", "r²SCAN single point with band energies (14 atoms, 36 k-points, bands at 76 k-points): 14 s on 16 vCPUs (Intel Xeon).", "r²SCAN single point with band energies, 2 runs (14 atoms, 36 k-points): 26 s (bands at 20 k-points) and 30 s (bands at 30 k-points) on 4 vCPUs (Intel Xeon).", "r²SCAN+SOC single point with band energies (14 atoms, 24 k-points, bands at 13 k-points): 8 s on 16 vCPUs (AMD EPYC).", "Together these used 21 vCPU-minutes."]}}